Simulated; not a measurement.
{"formula": "Y4SeS5", "space_group": "Immm", "property": "electric field gradients and quadrupole couplings", "method": {"name": "r²SCAN+rVV10", "program": "dft", "known_error": "In our tests on 74 crystals, 83 quadrupole couplings of various elements lay typically 10% from the measured ones, and within 25% four times in five, though small ones can be far off."}, "notes": ["The gradients are for atoms at rest. Vzz is the tensor's principal value of largest size. A coupling is the size of eQVzz/h, for the isotope's tabulated quadrupole moment Q (Stone, IAEA, INDC(NDS)-0833, 2021). A site's number counts its element's sites in the structure's order."], "caution": "Some of these results are doubtful; see the notes after them.", "structure": {"cell": {"a": 4.047, "b": 7.531, "c": 16.096}, "sites": [["Y", "4g", 0, 0.2385, 0], ["Y", "4i", 0, 0, 0.2893], ["Se", "2c", 0.5, 0.5, 0], ["S", "2b", 0, 0.5, 0.5], ["S", "8l", 0, 0.2632, 0.1659]], "relaxed_in": "r²SCAN+rVV10", "starting_structure": "a calculated one from the Alexandria database"}, "values": {"sites": {"Y1": {"Vzz_1e21_V_per_m2": -6.84, "asymmetry": 0.43}, "Y2": {"Vzz_1e21_V_per_m2": 7.08, "asymmetry": 0.79}, "Se": {"Vzz_1e21_V_per_m2": 2.76, "asymmetry": 0.41}, "S1": {"Vzz_1e21_V_per_m2": -4.19, "asymmetry": 0.72, "Vzz_axis": "along c", "isotope": "33S", "quadrupole_coupling_size_MHz": 7.03, "highest_NQR_line_MHz": 3.81}, "S2": {"Vzz_1e21_V_per_m2": 1.24, "asymmetry": 0.81, "Vzz_axis": "at 90° to its shortest bond (to Y)", "isotope": "33S", "quadrupole_coupling_size_MHz": 2.08, "highest_NQR_line_MHz": 1.15}}}, "ground_state": {"method": "r²SCAN+rVV10", "program": "dft", "energy_above_hull_meV_per_atom": 64, "magnetic_order": "none"}, "notes_on_the_results": {"notes": ["By Löwdin's projections, S1's p orbital along the axis of Vzz holds 1.69 electrons, and the two across it 1.56 each on average; S2's p orbital along the axis of Vzz holds 1.61 electrons, and the two across it 1.62 each on average. These counts move charge from anions to cations, so they compare only between sites with like neighbours, and to about 0.03 electron. In our tests an imbalance of under 0.2 electron followed the gradient poorly.", "Where the asymmetry is near 1, Vzz's sign and axis say little.", "The remaining notes are on the crystal's structure and ground state.", "The crystal's relaxation moved far from the starting structure.", "The crystal's relaxation began in space group C2/m with 10 atoms in the primitive cell, and ended within 0.03 Å of the higher symmetry of space group Immm.", "At its size, the gap in r²SCAN+rVV10 is typically 20 to 40% too narrow, by our tests, and can be under half the real one."]}, "run_times": {"this_property": ["r²SCAN+rVV10 single point with electric field gradients (10 atoms, 160 k-points): 8 s on 16 vCPUs (AMD EPYC).", "r²SCAN+rVV10 single point (10 atoms, 160 k-points): 11 s on 16 vCPUs (AMD EPYC).", "Together these used 5.1 vCPU-minutes."]}}